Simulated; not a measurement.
{"formula": "K2TlNbO4", "space_group": "Fmm2", "property": "electric field gradients and quadrupole couplings", "method": {"name": "r²SCAN", "program": "dft", "known_error": "In our tests on 74 crystals, 83 quadrupole couplings of various elements lay typically 10% from the measured ones, and within 25% four times in five, though small ones can be far off."}, "notes": ["The gradients are for atoms at rest. Vzz is the tensor's principal value of largest size. A coupling is the size of eQVzz/h, for the isotope's tabulated quadrupole moment Q (Stone, IAEA, INDC(NDS)-0833, 2021). A site's number counts its element's sites in the structure's order.", "Spin–orbit coupling is left out, which can move the gradients at and beside Tl. In our tests it moved some heavy elements' by next to nothing, and Bi's in Bi₂Se₃ by over half.", "We haven't compared a gradient at Tl with measurement, so the known error doesn't cover it.", "The remaining notes are on the crystal's structure and ground state.", "In a wide-gap oxide of Ti, V, Nb, Ta, Mo or W, the gap in r²SCAN is typically 0 to 15% below the measured edge of absorption, by our tests.", "With spin–orbit coupling a gap in r²SCAN is usually too narrow, so it needn't be nearer the real one than the gap without."], "structure": {"cell": {"a": 7.421, "b": 8.495, "c": 10.918}, "sites": [["K", "8b", 0.25, 0.25, 0], ["Tl", "4a", 0, 0, 0.2266], ["Nb", "4a", 0, 0, 0.7578], ["O", "8c", 0, 0.1772, 0.6604], ["O", "8d", 0.2064, 0, 0.8566]], "relaxed_in": "r²SCAN", "starting_structure": "a calculated one from the Alexandria database"}, "values": {"sites": {"K": {"Vzz_1e21_V_per_m2": 2.39, "asymmetry": 0.46, "isotope": "39K", "quadrupole_coupling_size_MHz": 3.49, "highest_NQR_line_MHz": 1.81}, "Tl": {"Vzz_1e21_V_per_m2": -10.3, "asymmetry": 0.48}, "Nb": {"Vzz_1e21_V_per_m2": 1.57, "asymmetry": 0.42, "Vzz_axis": "along c", "isotope": "93Nb", "quadrupole_coupling_size_MHz": 12.2, "highest_NQR_line_MHz": 2.0}, "O1": {"Vzz_1e21_V_per_m2": 0.89, "asymmetry": 0.3, "isotope": "17O", "quadrupole_coupling_size_MHz": 0.549, "highest_NQR_line_MHz": 0.162}, "O2": {"Vzz_1e21_V_per_m2": 2.02, "asymmetry": 0.5, "isotope": "17O", "quadrupole_coupling_size_MHz": 1.25, "highest_NQR_line_MHz": 0.36}}}, "ground_state": {"method": "r²SCAN", "program": "dft", "energy_above_hull_meV_per_atom": 71, "magnetic_order": "none"}, "notes_on_the_results": {"notes": ["By Löwdin's projections, Nb's d orbitals hold 3.25 electrons, and dxy + dx²−y² − (dxz + dyz)/2 − dz² is +0.01, with z along the axis of Vzz. These counts move charge from anions to cations, so they compare only between sites with like neighbours, and to about 0.03 electron. A positive imbalance makes Vzz more positive, but uneven p orbitals, which aren't counted, often outweigh it."]}, "run_times": {"this_property": ["r²SCAN single point with electric field gradients (8 atoms, 245 k-points): 28 s on 4 vCPUs (Intel Xeon).", "r²SCAN single point (8 atoms, 245 k-points): 37 s on 4 vCPUs (Intel Xeon).", "Together these used 4.3 vCPU-minutes."]}}